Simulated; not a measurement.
{"title": "On amorphous Al₂O₃ with 7.2 F per nm², one Al atom takes 2 HCOO in exchange for the surface's halide", "sort": "ligand exchange", "process": "A model of a step in thermal atomic layer etching. Materials and reagents are varied systematically, so this pair needn't be a known or workable etch.", "surface": "amorphous Al₂O₃ with 7.2 F per nm². The reacting atom is one of the top Al atoms, chosen for its bonds to F. It starts with 2 O and 2 F as neighbours, of which 1 F is terminal.", "notation": "Each energy is that of its equation's right side less the left, so it's negative where energy is released. What isn't in square brackets is a gas.", "series": [{"series": "On fluorides and fluorinated surfaces, a metal atom takes 2 HCOO in exchange for the surface's halide", "what_changes": "the surface", "here": "amorphous Al₂O₃ with 7.2 F per nm²"}, {"series": "On surfaces of Al₂O₃ that end in a halide, a metal atom takes 2 HCOO in exchange for the surface's halide", "what_changes": "the face or the site", "here": "amorphous Al₂O₃ with 7.2 F per nm²"}, {"series": "On amorphous Al₂O₃ with 7.2 F per nm², one Al atom takes 2 of an anionic ligand in exchange for the surface's halide", "what_changes": "the ligand", "here": "HCOO"}, {"series": "On amorphous Al₂O₃ with 7.2 F per nm², one Al atom takes one HCOO after another", "what_changes": "their number", "here": 2}], "method": {"slab": "The slab was cut from a glass that the learned potential PET-MAD-S 1.6 quenched from the melt, and that r²SCAN+rVV10 relaxed to zero stress. Its lower part is held, and carries three split water molecules. That potential placed the water, and annealed the slab, and r²SCAN+rVV10 then chose among several forms. The top's F atoms took the places of the hydroxyls from four split water molecules. A search with that potential then led to a lower form of its top, which DFT confirmed and relaxed. For this record DFT relaxed all but the 52 held atoms of the slab's 103 (Al₃₆H₆O₅₃F₈), in a periodic cell of 10.36 by 10.70 Å at 90° (1.11 nm²) that is 30 Å high.", "dft": "Plane-wave PAW DFT in our DFT code, with a cutoff of 570 eV (around which the plane waves fade out), the Γ point alone, Gaussian smearing of 0.02 eV and a dipole correction. Each gas is one molecule in a box, at the same cutoff. Structures were converged on r²SCAN+rVV10's own forces, to 0.03 eV/Å unless a doubt says otherwise, by our optimiser, in which a learned potential only chooses the next point. Each energy is then a single point with a search for lower electronic states, magnetic ones included. The values in HSE06-D3(BJ), rev-vdW-DF2, RPBE and ωB97M-V are such single points on r²SCAN+rVV10's structures, and not those methods' own minima or saddles. RPBE has no dispersion term, so can put a state that dispersion binds, as it does a large adsorbed molecule, far too high. The values on a finer k-mesh are single points on the same structures.", "search": "Each changed surface was searched with the potential PET-MAD-S 1.6, learned from r²SCAN without spin, with D3(BJ) added, in 144 to 576 relaxations from random starts, short hot dynamics, ligands placed anew and hops of anions. Only forms in which every ligand is whole and bonded to the reacting atom, and no other metal atom has moved by over 1.6 Å, were counted. Those counts include a deeper search, from new starts and with more moves of anions, for the surface with 2 HCOO on its Al atom and 2 F fewer and the surface without its Al atom and 3 F. More starts were then made from these states' forms and their relatives' (with other ligands, or more or fewer, on this slab or a like one), and most were first relaxed and ranked with a second learned potential. Such a start led DFT to the given form of [the surface with 1 HCOO on its Al atom and 1 F fewer] and [the surface with 2 HCOO on its Al atom and 2 F fewer]. This record's counts and times leave out that ranking, and the starts that weren't kept. Molecules' shapes and spins were searched with the learned potential OrbMol-v2. DFT relaxed the lowest one or few of each, and its own lowest is given. A lower form may exist."}, "known_errors": ["This sort missed our check against the temperatures at which chlorosilanes and TiCl₄ begin to etch fluoride powders, which tests only an order. Over 17 cases, the energy of an atom's whole removal from one flat face in r²SCAN+rVV10 put 28 of 38 like pairs (74%) in the measured order, where the mark was 75% and chance gives 50%. Those cases rest on seven slabs, and no other ligand or sort of surface was tested.", "A search with twice the effort and another seed led DFT to a form of one of the changed surfaces over 0.1 eV lower in 11 of 46 repeated cases (by up to 1.33 eV). Those repeats were made without any deeper search. On halides, slabs with 1.5 to 2.1 times the atoms changed 12 cases' energies by 0.076 eV on average (2.1% of their mean size), and by at most 0.22. VASP, on the same structures and where it found the same total moments, changed 26 cases' energies by 0.035 eV on average (1.3% of their mean size), and by at most 0.18. A finer k-mesh changed 24 cases' energies by 0.007 eV on average (0.2% of their mean size), and by at most 0.08.", "With two or more ligands on the atom, one search alone can miss a far lower form. ", "Molecules and crystals passed our check of the changes between like cases, against measured or tabulated enthalpies, which include the vibrations that these energies lack. r²SCAN+rVV10's mean errors, with their shares of the enthalpies' mean size, were 0.17 eV (5%) for 19 sublimations of halides, 0.10 eV (9%) for 13 gaseous dimers and adducts, 0.31 eV (33%) for 9 gas reactions that each exchange two to four F for Cl (half of it from InF₃ alone) and 0.33 eV (35%) for 4 reactions that form gaseous acetylacetonates. In the first two groups its values mostly lie above the enthalpies. On r²SCAN+rVV10's structures the four shares were 4, 8, 50 and 52% in HSE06-D3(BJ); 11, 10, 39 and 46% in rev-vdW-DF2; 43, 42, 41 and 53% in RPBE; 4, 5, 35 and 24% in ωB97M-V.", "Energies are electronic ones, extrapolated to no smearing, with no zero-point, thermal or entropy terms and no spin–orbit coupling. They hold for this slab and coverage, and the slab's size wasn't varied for this case.", "These are differences between minima. No barrier was calculated, nor any decomposition of the ligands, and each gas is the one written molecule, though some would condense or form larger ones."], "doubts": ["This is one patch of 1.1 nm² of one glass, whose sites differ from each other and from other patches'."], "values": [{"quantity": "energy to take up the last ligand from its acid", "definition": "[the surface with 1 HCOO on its Al atom and 1 F fewer] + HCOOH → [the surface with 2 HCOO on its Al atom and 2 F fewer] + HF", "eV": {"r²SCAN+rVV10": -0.17, "HSE06-D3(BJ)": -0.12, "rev-vdW-DF2": -0.08, "RPBE": 0.34, "ωB97M-V": -0.2, "r²SCAN+rVV10 on a finer k-mesh": -0.17}, "agreement": "The 4 methods with dispersion agree on the sign, and span 0.12 eV, or 71% of r²SCAN+rVV10's value. RPBE, without dispersion, has the opposite sign to r²SCAN+rVV10."}, {"quantity": "energy for the atom to leave with its ligands", "definition": "[the surface with 2 HCOO on its Al atom and 2 F fewer] → [the surface without its Al atom and 3 F] + AlF(HCOO)₂", "eV": {"r²SCAN+rVV10": 3.85, "HSE06-D3(BJ)": 3.67, "rev-vdW-DF2": 3.36, "RPBE": 1.93, "ωB97M-V": 3.85, "r²SCAN+rVV10 on a finer k-mesh": 3.85}, "agreement": "The 4 methods with dispersion agree on the sign, and span 0.49 eV, or 13% of r²SCAN+rVV10's value. RPBE, without dispersion, has the same sign as r²SCAN+rVV10."}, {"quantity": "energy for the atom to leave as its plain halide", "definition": "[the starting surface] → [the surface without its Al atom and 3 F] + AlF₃", "eV": {"r²SCAN+rVV10": 3.32, "HSE06-D3(BJ)": 3.21, "rev-vdW-DF2": 2.76, "RPBE": 1.75, "ωB97M-V": 3.16, "r²SCAN+rVV10 on a finer k-mesh": 3.32}, "agreement": "The 4 methods with dispersion agree on the sign, and span 0.56 eV, or 17% of r²SCAN+rVV10's value. RPBE, without dispersion, has the same sign as r²SCAN+rVV10."}, {"quantity": "energy of the whole removal from this site", "definition": "[the starting surface] + 2 HCOOH → [the surface without its Al atom and 3 F] + AlF(HCOO)₂ + 2 HF", "eV": {"r²SCAN+rVV10": 3.09, "HSE06-D3(BJ)": 3.0, "rev-vdW-DF2": 2.68, "RPBE": 1.86, "ωB97M-V": 2.94, "r²SCAN+rVV10 on a finer k-mesh": 3.08}, "agreement": "The 4 methods with dispersion agree on the sign, and span 0.41 eV, or 13% of r²SCAN+rVV10's value. RPBE, without dispersion, has the same sign as r²SCAN+rVV10."}], "notes": ["With 1 HCOO, the Al atom has moved 2.7 Å from its site.", "With 2 HCOO, the Al atom has moved 2.9 Å from its site."], "states": {"about": "All of these are r²SCAN+rVV10's, unless a key names another method. An atom's number is its place in the cell, and a bonded neighbour is any atom within about 1.3 times the sum of the covalent radii. A slab's gap and edges are those of the whole thin slab at its k-points, surface states and underside included, so they aren't the material's own. Where a molecule has no bound empty level, its LUMO is a state of its box. The dipole is the whole cell's, and is positive where its positive end is on top. Numbers differ from state to state. Positions are those of the reacting atom, its ligands and their bonded neighbours, or of the atoms around a vacancy, with the vacuum along +z.", "each": [{"state": "the starting surface", "formula": "Al₃₆H₆O₅₃F₈", "bonded_neighbours_Å": {"Al84": "F101 1.64, F100 1.75, O86 1.78, O87 1.80"}, "bonds_that_tie_it_to_the_surface_Å": {"Al84": [1.75, 1.78, 1.8]}, "bader_charges_e": {"Al84": 2.6}, "gap_eV": {"r²SCAN+rVV10": 4.63, "HSE06-D3(BJ)": 5.66}, "band_edges_from_the_vacuum_eV": {"r²SCAN+rVV10": {"highest_filled": -8.27, "lowest_empty": -3.63}, "HSE06-D3(BJ)": {"highest_filled": -9.13, "lowest_empty": -3.47}}, "dipole_e_Å": -1.2, "positions_Å": "Al84 7.92 0.13 15.73; O86 7.71 1.89 15.75; O87 6.61 -0.63 14.77; F100 9.49 0.29 14.96; F101 8.12 -0.68 17.14"}, {"state": "the surface with 1 HCOO on its Al atom and 1 F fewer", "formula": "Al₃₆CH₇O₅₅F₇", "other_starts_relaxed_by_dft_lie_higher_by_eV": [0.33, 0.33, 0.61, 0.7], "bonded_neighbours_Å": {"Al84": "F100 1.64, F102 1.75, O103 1.77, O87 1.77"}, "bonds_that_tie_it_to_the_surface_Å": {"Al84": [1.75, 1.77]}, "ligands'_bonds_to_metal_atoms_Å": ["HCOO: O103–Al84 1.77, O105–Al89 1.87"], "rise_from_its_starting_place_Å": 0.68, "bader_charges_e": {"Al84": 2.62, "O103": -1.4, "O105": -1.33, "sum over the ligands": -0.86}, "gap_eV": {"r²SCAN+rVV10": 4.52, "HSE06-D3(BJ)": 5.56}, "dipole_e_Å": -0.78}, {"state": "the surface with 2 HCOO on its Al atom and 2 F fewer", "formula": "Al₃₆C₂H₈O₅₇F₆", "other_starts_relaxed_by_dft_lie_higher_by_eV": [0.58, 0.73, 0.74, 0.76], "bonded_neighbours_Å": {"Al84": "F101 1.81, O87 1.86, O102 1.87, O106 1.91, O108 1.95, O78 2.00, C107 2.26"}, "bonds_that_tie_it_to_the_surface_Å": {"Al84": [1.81, 1.86, 2.0]}, "ligands'_bonds_to_metal_atoms_Å": ["HCOO: O102–Al84 1.87, O104–Al89 1.82", "HCOO: O106–Al84 1.91, C107–Al84 2.26, O108–Al84 1.95"], "rise_from_its_starting_place_Å": 0.55, "bader_charges_e": {"Al84": 2.61, "O102": -1.35, "O104": -1.37, "O106": -1.33, "O108": -1.32, "sum over the ligands": -1.73}, "gap_eV": {"r²SCAN+rVV10": 4.64, "HSE06-D3(BJ)": 5.68}, "band_edges_from_the_vacuum_eV": {"r²SCAN+rVV10": {"highest_filled": -7.45, "lowest_empty": -2.81}, "HSE06-D3(BJ)": {"highest_filled": -8.28, "lowest_empty": -2.6}}, "dipole_e_Å": -0.68, "positions_Å": "O78 6.48 -3.42 14.98; Al84 6.04 -1.96 16.28; O87 6.34 -0.97 14.73; Al89 7.63 -5.07 15.59; F101 4.25 -2.07 16.01; O102 5.79 -3.19 17.67; C103 6.35 -4.25 18.02; O104 7.11 -4.97 17.33; H105 6.15 -4.60 19.04; O106 6.10 -0.42 17.40; C107 7.35 -0.60 17.51; O108 7.84 -1.62 16.94; H109 7.98 0.10 18.07"}, {"state": "HCOOH", "formula": "CH₂O₂", "bonded_neighbours_Å": {"H1": "O2 0.97"}, "bader_charges_e": {"H1": 0.59, "O4": -1.21}}, {"state": "HF", "formula": "HF", "bonded_neighbours_Å": {"H1": "F2 0.92"}, "bader_charges_e": {"H1": 0.72, "F2": -0.72}}, {"state": "the surface without its Al atom and 3 F", "formula": "Al₃₅H₆O₅₃F₅", "other_starts_relaxed_by_dft_lie_higher_by_eV": [0.28, 0.71], "bonded_neighbours_Å": {"O84": "Al82 1.69, Al75 1.70", "Al82": "O74 1.68, O84 1.69, O53 1.78, O85 1.92", "Al72": "O74 1.68, O78 1.76, O70 1.80, O59 1.88", "O85": "Al60 1.76, Al51 1.79, Al82 1.92", "Al63": "O77 1.72, O52 1.79, O66 1.80, O48 1.81", "Al60": "O67 1.76, O85 1.76, O47 1.77, O48 1.79", "Al62": "O80 1.75, O67 1.79, O53 1.79, O69 1.83", "Al51": "O85 1.79, O38 1.80, O64 1.82, O59 1.85"}, "gap_eV": {"r²SCAN+rVV10": 4.07, "HSE06-D3(BJ)": 5.1}, "dipole_e_Å": -1.22, "positions_Å": "Al51 5.98 -0.50 11.75; Al60 8.16 1.92 12.06; Al62 6.11 3.45 13.72; Al63 11.06 1.40 13.57; Al72 7.09 -2.19 13.90; Al82 6.81 0.66 14.44; O84 8.17 1.27 15.23; O85 7.17 0.56 12.56"}, {"state": "AlF(HCOO)₂", "formula": "AlC₂H₂O₄F", "bonded_neighbours_Å": {"Al1": "F2 1.64, O9 1.88, O3 1.88, O5 1.95, O7 1.95, C8 2.23, C4 2.23"}, "bader_charges_e": {"Al1": 2.58, "F2": -0.88, "O3": -1.33, "O5": -1.31, "O7": -1.31, "O9": -1.33}, "homo_lumo_gap_eV": {"r²SCAN+rVV10": 6.32, "HSE06-D3(BJ)": 7.7}, "positions_Å": "Al1 8.32 9.30 9.37; F2 8.91 10.21 10.60; O3 9.09 9.45 7.66; C4 8.19 10.31 7.38; O5 7.34 10.56 8.27; H6 8.17 10.79 6.40; O7 8.97 7.50 9.76; C8 7.76 7.19 9.88; O9 6.90 8.11 9.69; H10 7.44 6.18 10.14"}, {"state": "AlF₃", "formula": "AlF₃", "bonded_neighbours_Å": {"Al1": "F4 1.63, F3 1.63, F2 1.63"}, "bader_charges_e": {"Al1": 2.6, "F4": -0.87}}]}, "run_times": ["r²SCAN+rVV10 relaxation in our DFT code, with the learned potential PET-MAD choosing the steps, 17 runs (99 to 109 atoms): 34 to 185 s each on 16 vCPUs (AMD EPYC, AMD EPYC 9755, Intel Xeon, Intel Xeon 6975P-C).", "r²SCAN+rVV10 single point in our DFT code, with a search for lower electronic states, 22 runs (99 to 109 atoms): 38 to 261 s each on 16 vCPUs (AMD EPYC, AMD EPYC 9755, Intel Xeon, Intel Xeon 6975P-C).", "search for low forms with the learned potential PET-MAD and D3(BJ), 7 runs (99 to 109 atoms): 1,199 to 4,051 s each on 16 vCPUs (AMD EPYC).", "search for low forms with the learned potential PET-MAD and D3(BJ) (103 atoms): 2,153 s on 32 vCPUs (Intel Xeon).", "rev-vdW-DF2 single point in our DFT code, with a search for lower electronic states, 5 runs (99 to 109 atoms): 43 to 79 s each on 16 vCPUs (AMD EPYC, AMD EPYC 9755, Intel Xeon).", "RPBE single point in our DFT code, with a search for lower electronic states, 5 runs (99 to 109 atoms): 21 to 44 s each on 16 vCPUs (AMD EPYC, AMD EPYC 9755).", "HSE06-D3(BJ) single point in our DFT code, with a search for lower electronic states, 2 runs (99 to 103 atoms): 13 to 14 s each on one H200.", "ωB97M-V single point in our DFT code, with a search for lower electronic states, 2 runs (99 to 103 atoms): 22 to 26 s each on one H200.", "HSE06-D3(BJ) single point in our DFT code, with a search for lower electronic states, 2 runs (106 to 109 atoms): 14 to 17 s each on one H100.", "ωB97M-V single point in our DFT code, with a search for lower electronic states, 2 runs (106 to 109 atoms): 25 s each on one H100.", "search for a molecule's low forms with the learned potential OrbMol-v2, 4 runs (2 to 10 atoms): 11 to 23 s each on 8 vCPUs (AMD EPYC, Intel Xeon).", "r²SCAN+rVV10 relaxation of a molecule in our DFT code, with the learned potential OrbMol-v2 choosing the steps, 4 runs (2 to 10 atoms): 12 to 24 s each on 16 vCPUs (AMD EPYC).", "r²SCAN+rVV10 single point of a molecule in our DFT code, with a search for lower electronic states, 8 runs (2 to 10 atoms): 27 to 129 s each on 8 vCPUs (AMD EPYC, Intel Xeon).", "rev-vdW-DF2 single point of a molecule in our DFT code, with a search for lower electronic states, 4 runs (2 to 10 atoms): 18 to 31 s each on 8 vCPUs (AMD EPYC).", "RPBE single point of a molecule in our DFT code, with a search for lower electronic states, 4 runs (2 to 10 atoms): 9 to 16 s each on 8 vCPUs (AMD EPYC).", "HSE06-D3(BJ) single point of a molecule in our DFT code, with a search for lower electronic states, 3 runs (2 to 5 atoms): 19 to 28 s each on 8 vCPUs (AMD EPYC).", "ωB97M-V single point of a molecule in our DFT code, with a search for lower electronic states, 3 runs (2 to 5 atoms): 63 to 72 s each on 8 vCPUs (AMD EPYC).", "HSE06-D3(BJ) single point of a molecule in our DFT code, with a search for lower electronic states (10 atoms): 9 s on one H200.", "ωB97M-V single point of a molecule in our DFT code, with a search for lower electronic states (10 atoms): 16 s on one H200.", "HSE06-D3(BJ) single point in our DFT code, with a search for lower electronic states (99 atoms): 328 s on 16 vCPUs (Intel Xeon).", "ωB97M-V single point in our DFT code, with a search for lower electronic states (99 atoms): 531 s on 16 vCPUs (Intel Xeon)."]}